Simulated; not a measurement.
{"formula": "LiTa3O8", "space_group": "C2/c", "property": "effective masses", "method": {"name": "r²SCAN without spin–orbit coupling or phonons, as the bare bands' conductivity masses, averaged over each edge's carriers at 300 K", "program": "The DFT code and BoltzTraP2 26.3.1", "known_error": "In our tests against HSE06 with spin–orbit coupling, r²SCAN's mean masses were 8% off for the electrons of 12 semiconductors and 13% off for the holes of nine, which were mostly too light."}, "notes": ["A carrier's mass is the harmonic mean over directions.", "The distance to the next band is the least at one k-point, among the states within 0.1 eV of the edge.", "Spin–orbit coupling on its heavy atoms can change the masses markedly.", "Coordinates of k are in the reciprocal axes of the conventional cell.", "The remaining notes are on the crystal's structure and ground state.", "In a wide-gap oxide of Ti, V, Nb, Ta, Mo or W, the gap in r²SCAN is typically 0 to 15% below the measured edge of absorption, by our tests."], "caution": "The crystal's structure or ground state is in some doubt; see the notes after the results.", "values": {"electron_mass_mₑ": 1.4, "electron_masses_by_direction_mₑ": {"at 6° from the normal to the bc plane": 0.88, "along b": 1.7, "at 6° from c": 2.2}, "electron_density_of_states_mass_mₑ": 2.3, "effective_density_of_conduction_states_at_300_K_per_cm3": 8.9e+19, "conduction_bottom_at": "near k = (0.08, 0, −0.29)", "distance_to_the_next_conduction_band_eV": 0.14, "hole_mass_mₑ": 2.4, "hole_masses_by_direction_mₑ": {"at 7° from a": 1.2, "at 7° from the normal to the ab plane": 3.7, "along b": 6.7}, "hole_density_of_states_mass_mₑ": 3.5, "effective_density_of_valence_states_at_300_K_per_cm3": 1.6e+20, "valence_top_at": "Γ", "distance_to_the_next_valence_band_eV": 0.01}, "structure": {"cell": {"a": 9.429, "b": 11.565, "c": 5.045, "beta": 90.94}, "sites": [["Li", "4e", 0, 0.1572, 0.25], ["Ta", "4e", 0, 0.6692, 0.25], ["Ta", "8f", 0.2406, 0.0868, 0.7463], ["O", "8f", 0.1166, 0.3219, 0.0754], ["O", "8f", 0.1167, 0.197, 0.6048], ["O", "8f", 0.1325, 0.4366, 0.5818], ["O", "8f", 0.1461, 0.0491, 0.064]], "relaxed_in": "r²SCAN", "starting_structure": "a measured one from the Crystallography Open Database"}, "ground_state": {"method": "r²SCAN", "program": "dft", "energy_above_hull_meV_per_atom": 0, "magnetic_order": "none"}, "notes_on_the_results": {"notes": ["The remaining notes are on the crystal's structure and ground state.", "The crystal's relaxation moved far from the starting structure.", "Learned potentials relaxed some other structures of this formula and put them higher, and DFT didn't calculate them, so one may still be lower."]}, "run_times": {"this_property": ["r²SCAN single point with band energies, 6 runs (24 atoms, 36 k-points): from 5 s (bands at 26 k-points) to 51 s (bands at 320 k-points) on 16 vCPUs, summing to 3.0 min.", "r²SCAN single point with band energies (24 atoms, 36 k-points, bands at 2 k-points): 9 s on 4 vCPUs (AMD EPYC).", "BoltzTraP2, band interpolation and Boltzmann transport (24 atoms, 8 bands, 575 irreducible k-points): 27 s on 4 vCPUs (AMD EPYC).", "Together these used 51 vCPU-minutes."]}}